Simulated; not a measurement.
{"formula": "Ca3N2", "space_group": "C2/m", "property": "Seebeck coefficient against doping and temperature", "of": {"carriers": "holes"}, "method": {"name": "Boltzmann equation at a constant relaxation time, on HSE06's bands with spin–orbit coupling, as our own script fitted them to its levels and r²SCAN's", "program": "The DFT code and BoltzTraP2 26.3.1", "known_error": "In our only tests with gaps over 1 eV in r²SCAN, on three oxides and TiCoSb, whose gaps reach 2.2 eV, it fell short of all 14 measured coefficients, typically by a third."}, "notes": ["BoltzTraP2 interpolated the bands from 172 k-points that symmetry leaves distinct, and misses further points near the edges by about 1 meV.", "Each mass is that of one parabolic band with as many holes and the same conductivity or Seebeck coefficient.", "While one sign of carrier conducts, the coefficient depends on how the relaxation time changes with energy, and not on its length. The second set of values has scattering in proportion to the density of states, which in doped crystals missed measurements by more, nearly always falling short, and sometimes had the wrong sign.", "The highest power factor is sought among the dopings of 10¹⁷ to 10²¹ per cm³ that give the coefficient the carriers' own sign, and leave the Fermi level within 0.5 eV of the gap.", "Doping only moves the Fermi level in the static crystal's bands, which is crude at 10²¹ per cm³. Phonon drag and polarons are left out, and whether the crystal can be so doped or so heated isn't calculated.", "The remaining notes are on the crystal's structure and ground state.", "A real form can lie above another if it is made at high pressure or temperature. DFT can also misrank two forms, as r²SCAN puts rutile above anatase, and hcp Co above bcc.", "The gap in r²SCAN is typically 20 to 30% too narrow, by our tests."], "caution": "Some of these results are doubtful; see the notes after them.", "values": {"net_doping_per_cm3": [1e+18, 1e+19, 1e+20, 1e+21], "seebeck_coefficient_microvolt_per_K": {"300 K": [595, 398, 208, 49], "600 K": [685, 487, 291, 115], "900 K": [753, 555, 358, 173]}, "seebeck_coefficient_with_scattering_by_density_of_states_microvolt_per_K": {"300 K": [536, 340, 158, 8], "600 K": [631, 433, 238, 53], "900 K": [693, 494, 297, 104]}, "seebeck_coefficient_by_axis_microvolt_per_K": {"best conducting": {"300 K": [594, 397, 206, 40], "600 K": [677, 478, 282, 102], "900 K": [740, 542, 344, 158]}, "second": {"300 K": [604, 407, 217, 57], "600 K": [695, 497, 301, 123], "900 K": [760, 562, 365, 179]}, "third": {"300 K": [545, 347, 155, 149], "600 K": [726, 529, 343, 232], "900 K": [846, 648, 453, 278]}}, "conductivity_over_relaxation_time_1e18_per_ohm_m_s": {"300 K": [0.015, 0.15, 1.4, 10], "600 K": [0.01, 0.1, 0.98, 7.1], "900 K": [0.006, 0.059, 0.58, 4.6]}, "conductivity_over_relaxation_time_by_axis_1e18_per_ohm_m_s": {"best conducting": {"300 K": [0.029, 0.29, 2.8, 18], "600 K": [0.019, 0.19, 1.8, 12], "900 K": [0.01, 0.1, 1.0, 7.8]}, "second": {"300 K": [0.015, 0.15, 1.4, 12], "600 K": [0.011, 0.11, 1.0, 7.9], "900 K": [0.0065, 0.065, 0.63, 5.2]}, "third": {"300 K": [0.0019, 0.019, 0.16, 0.66], "600 K": [0.0011, 0.011, 0.11, 0.91], "900 K": [0.00093, 0.0093, 0.092, 0.87]}}, "fermi_level_below_the_valence_band_top_eV": {"300 K": [-0.12, -0.06, 0.01, 0.13], "600 K": [-0.3, -0.18, -0.06, 0.09], "900 K": [-0.52, -0.35, -0.17, 0.03]}, "conductivity_mass_in_electron_masses": {"300 K": [1.9, 1.9, 1.9, 2.8], "600 K": [2.8, 2.8, 2.9, 4.0], "900 K": [4.7, 4.7, 4.9, 6.1]}, "seebeck_mass_in_electron_masses": {"300 K": [2.2, 2.2, 2.2, 1.7], "600 K": [2.2, 2.2, 2.2, 2.1], "900 K": [2.5, 2.5, 2.5, 2.5]}, "highest_power_factor_over_relaxation_time_1e10_W_per_m_K2_s": {"300 K": 6.7, "600 K": 11, "900 K": 14}, "doping_at_that_power_factor_per_cm3": {"300 K": 2e+20, "600 K": 4e+20, "900 K": 9e+20}, "seebeck_coefficient_at_that_power_factor_microvolt_per_K": {"300 K": 158, "600 K": 180, "900 K": 184}, "gap_of_these_bands_eV": 2.42}, "structure": {"cell": {"a": 14.872, "b": 3.777, "c": 9.299, "beta": 100.51}, "sites": [["Ca", "2a", 0, 0, 0], ["Ca", "4i", 0.0302, 0, 0.6597], ["Ca", "4i", 0.2904, 0, 0.3791], ["Ca", "4i", 0.3278, 0, 0.0346], ["Ca", "4i", 0.3732, 0, 0.7216], ["N", "4i", 0.141, 0, 0.4881], ["N", "4i", 0.1825, 0, 0.1305], ["N", "4i", 0.4692, 0, 0.1885]], "relaxed_in": "r²SCAN", "starting_structure": "a calculated one from the Materials Project"}, "ground_state": {"method": "r²SCAN", "program": "dft", "energy_above_hull_meV_per_atom": 39, "magnetic_order": "none"}, "notes_on_the_results": {"notes": ["The bands are r²SCAN's, corrected by a fit to HSE06's own levels at 36 k-points. Near the edges the fit misses a point that is left out of it by about 6 meV, on average.", "The bands have a gap of 2.42 eV, against a gap of 1.92 eV in r²SCAN with spin–orbit coupling.", "Within 0.3 eV of their top, the valence bands have maxima at the zone-boundary point k = (1, 0, 0) (one valley), at the zone-boundary point k = (1, 0, −0.5) (one valley, 0.25 eV lower) and at Γ (one valley, 0.27 eV lower). Here k is in the reciprocal axes of the conventional cell. Valleys with a barrier of under 15 meV between them count as one.", "The values without an axis are for grains of all orientations side by side. In so low a symmetry the axes are the conductivity's principal ones, which are found anew at each doping and temperature. It can conduct under 5% as well along the third as it does at best, so the coefficient there is of little use.", "The remaining notes are on the crystal's structure and ground state.", "The crystal lies 39 meV per atom above another structure of this formula, one from the Materials Project in space group Ia-3."]}, "run_times": {"this_property": ["r²SCAN+SOC single point with band energies, 6 runs (15 atoms, 36 k-points): from 9 s (bands at 6 k-points) to 38 s (bands at 99 k-points) on 16 vCPUs (AMD EPYC), summing to 1.9 min.", "Gaussian-process model of a hybrid's correction to the bands, 3 runs: 1 to 4 s each on 4 vCPUs (AMD EPYC), summing to 7 s.", "HSE06+SOC single point with band energies, 2 runs (15 atoms, 15 k-points, light settings): 61 s (bands at 12 k-points) and 91 s (bands at 18 k-points) on 16 vCPUs (AMD EPYC).", "BoltzTraP2, band interpolation and Boltzmann transport (15 atoms, 16 bands, 172 irreducible k-points): 5 s on 4 vCPUs (AMD EPYC).", "BoltzTraP2, band interpolation and search for valleys (15 atoms, 16 bands, 172 irreducible k-points): 3 s on 4 vCPUs (AMD EPYC).", "Together these used 72 vCPU-minutes."]}}